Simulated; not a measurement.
{"formula": "C10H16N2S4", "space_group": "P-1", "property": "effective masses", "method": {"name": "r²SCAN+rVV10 without spin–orbit coupling or phonons, as the bare bands' conductivity masses, averaged over each edge's carriers at 300 K", "program": "The DFT code and BoltzTraP2 26.3.1"}, "notes": ["A carrier's mass is the harmonic mean over directions.", "The distance to the next band is the least at one k-point, among the states within 0.1 eV of the edge.", "A density-of-states mass gives the effective density of states at 300 K, and can lie under the conductivity mass where a band isn't parabolic.", "Values are capped at 50 mₑ. A heavier mass is only rough, and the interpolation's noise can make it far too light.", "Coordinates of k are in the reciprocal axes of the conventional cell.", "The remaining notes are on the crystal's structure and ground state.", "In a crystal of molecules, the gap in r²SCAN+rVV10 was typically 35 to 45% narrower than by G₀W₀ in our tests."], "values": {"electron_mass_mₑ": 7.5, "electron_masses_by_direction_mₑ": {"at 7° from b": 3.4, "at 16° from the normal to the ab plane": 11, "at 2° from the normal to the bc plane": "over 50"}, "electron_density_of_states_mass_mₑ": 8.1, "effective_density_of_conduction_states_at_300_K_per_cm3": 5.8e+20, "conduction_bottom_at": "zone-boundary point k = (0.5, 0, 0)", "distance_to_the_next_conduction_band_eV": 0.03, "hole_mass_mₑ": 28, "hole_masses_by_direction_mₑ": {"at 13° from c": 17, "at 14° from a": 29, "at 12° from the normal to the ac plane": "over 50"}, "hole_density_of_states_mass_mₑ": 9.9, "effective_density_of_valence_states_at_300_K_per_cm3": 7.8e+20, "valence_top_at": "zone-boundary point k = (0.5, −0.5, 0)", "distance_to_the_next_valence_band_eV": 0.18}, "structure": {"cell": {"a": 8.007, "b": 9.266, "c": 10.286, "alpha": 113.63, "beta": 97.18, "gamma": 107.27}, "sites": [["C", "2i", 0.007, 0.3271, 0.2531], ["C", "2i", 0.0293, 0.0527, 0.2009], ["C", "2i", 0.1551, 0.6196, 0.7351], ["C", "2i", 0.1933, 0.7658, 0.31], ["C", "2i", 0.2733, 0.9228, 0.8341], ["C", "2i", 0.315, 0.7799, 0.8505], ["C", "2i", 0.3867, 0.6366, 0.167], ["C", "2i", 0.4108, 0.3421, 0.6283], ["C", "2i", 0.4494, 0.7278, 0.4313], ["C", "2i", 0.5045, 0.4569, 0.7935], ["H", "2i", 0.0685, 0.3468, 0.1692], ["H", "2i", 0.1149, 0.3896, 0.3564], ["H", "2i", 0.1365, 0.5084, 0.7531], ["H", "2i", 0.1732, 0.5876, 0.6246], ["H", "2i", 0.268, 0.5517, 0.0712], ["H", "2i", 0.3208, 0.9431, 0.745], ["H", "2i", 0.3277, 0.0425, 0.9366], ["H", "2i", 0.3148, 0.7946, 0.9614], ["H", "2i", 0.2869, 0.2375, 0.6098], ["H", "2i", 0.3733, 0.4107, 0.5724], ["H", "2i", 0.3657, 0.6542, 0.477], ["H", "2i", 0.4466, 0.7805, 0.8336], ["H", "2i", 0.4086, 0.4754, 0.8592], ["H", "2i", 0.4026, 0.4181, 0.1865], ["H", "2i", 0.471, 0.738, 0.1463], ["H", "2i", 0.4895, 0.1394, 0.4836], ["N", "2i", 0.0727, 0.8566, 0.7933], ["N", "2i", 0.3306, 0.713, 0.3012], ["S", "2i", 0.1058, 0.163, 0.8363], ["S", "2i", 0.0695, 0.7206, 0.1271], ["S", "2i", 0.1327, 0.8546, 0.4605], ["S", "2i", 0.2527, 0.1241, 0.2299]], "relaxed_in": "r²SCAN+rVV10", "starting_structure": "a measured one from the Crystallography Open Database"}, "ground_state": {"method": "r²SCAN+rVV10", "program": "dft", "energy_above_hull_meV_per_atom": 144, "magnetic_order": "none"}, "notes_on_the_results": {"notes": ["Electrons, whose edge lies at the zone-boundary point k = (0.5, 0, 0): 3.43 mₑ at 7° from b, 11.4 at 16° from the normal to the ab plane and 53 at 2° from the normal to the bc plane, with a harmonic mean of 7.53. Their density-of-states mass, with all bands and valleys, is 8.09 mₑ. At the edge's own wavevector, the next band lies 0.20 eV higher. Among the states within 0.1 eV of the edge, that vertical distance falls to about 0.03 eV.", "Holes, whose edge lies at the zone-boundary point k = (0.5, −0.5, 0): 16.6 mₑ at 13° from c, 29.0 at 14° from a and 88 at 12° from the normal to the ac plane, with a harmonic mean of 28.3. Their density-of-states mass, with all bands and valleys, is 9.86 mₑ. At the edge's own wavevector, the next band lies 0.26 eV lower. Among the states within 0.1 eV of the edge, that vertical distance falls to about 0.18 eV.", "The remaining notes are on the crystal's structure and ground state.", "Its volume ends 8% smaller than in the measured structure from which it began. The calculation leaves out thermal and zero-point expansion."], "on_the_method": {"known_error": "We have no test on crystals of molecules or on bands as narrow as its electrons' and holes', whose masses depend strongly on the functional, and whose real carriers often hop as small polarons."}}, "run_times": {"this_property": ["r²SCAN+rVV10 single point with band energies, 5 runs (64 atoms, 3×3×3 k-mesh): from 19 s (bands at 42 k-points) to 92 s (bands at 320 k-points) on 16 vCPUs, summing to 4.3 min.", "BoltzTraP2, band interpolation and Boltzmann transport (64 atoms, 9 bands, 346 irreducible k-points): 6 s on 4 vCPUs (AMD EPYC).", "Together these used 69 vCPU-minutes."]}}